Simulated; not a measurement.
{"formula": "AgMnRhCl6", "space_group": "P-31c", "property": "magnetic ordering temperature, exchange couplings and magnons", "method": {"name": "r²SCAN+U (U = 1.7 eV on Mn) fit to collinear orders' energies, with a classical Monte Carlo", "program": "The DFT code and UppASD 6.0.2", "known_error": "On oxides and fluorides with a U it was mostly too low, and came within a quarter of the measured ordering temperature for 7 of 9 in our first test but only 1 of 11 in a second, where it gave 0.1 to 2 times the measured one, and it was far too high for a ferromagnetic iodide."}, "notes": ["These values belong to the calculated collinear order, which may well not be the real one, and another order would have others.", "The couplings are from the energies of collinear orders, with the relaxed crystal held. 10 runs were made, in cells of up to 36 atoms. The k-meshes have 12 to 32 points.", "The model leaves out anisotropy, which can hold a collinear order against a small gain.", "The Curie–Weiss temperature is much rougher than an ordering temperature, and can have the wrong sign where couplings compete.", "A coupling's neighbours are the number of such pairs that an atom of its first site has, on average.", "With the same couplings, quantum spins S would have mean-field and Curie–Weiss temperatures (S + 1)/S times as large as these classical ones.", "With a U the couplings and magnons may still be too strong. Classical spins order too low, which can hide that in the temperature.", "The remaining notes are on the crystal's structure and ground state.", "In our tests on five chlorides and bromides, the gap in r²SCAN with a U was up to 1.5 eV too narrow.", "r²SCAN+U can choose the wrong magnetic order, or give one to a crystal that really has none."], "caution": "Some of these results are doubtful; see the notes after them.", "values": {"neel_temperature_K": null, "mean_field_temperature_K": null, "curie_weiss_temperature_K": -2.7, "model_keeps_the_order": false, "magnon_bandwidth_meV": null, "mean_spins_with_what_they_induce_μB": {"Mn": 5.0}, "chief_couplings": [{"pair": "Mn–Mn", "distance_Å": 6.29, "neighbours": 6, "spins": "parallel", "J_meV": -0.04}, {"pair": "Mn–Mn", "distance_Å": 6.92, "neighbours": 6, "spins": "opposed", "J_meV": -0.09}, {"pair": "Mn–Mn", "distance_Å": 9.35, "neighbours": 6, "spins": "opposed", "J_meV": 0.01}]}, "structure": {"cell": {"a": 6.289, "c": 11.79}, "sites": [["Ag", "2b", 0, 0, 0], ["Mn", "2c", "1/3", "2/3", 0.25], ["Rh", "2d", "2/3", "1/3", 0.25], ["Cl", "12i", 0.0217, 0.3667, 0.6342]], "relaxed_in": "r²SCAN+U (U = 1.7 eV on Mn)", "starting_structure": "a calculated one from the Alexandria database"}, "ground_state": {"method": "r²SCAN+U", "program": "dft", "energy_above_hull_meV_per_atom": 11, "magnetic_order": "antiferromagnetic", "kind_of_order_is_decided_in_this_method": false}, "notes_on_the_results": {"notes": ["They are fitted to E = −Σ J e·e over pairs of unit vectors, so a positive J favours parallel spins. There are 3 couplings, out to 9.4 Å, which take in those of longer bonds. The fit misses the energies by 0.00 meV per spin, where those energies span 0.50 meV per spin.", "All of one atom's couplings add up to: Mn +0.26 meV. In such a sum each counts as positive where it favours this order. In the model, parallel spins lie 0.48 meV per spin above this order, with the structure held.", "Cooled in UppASD, the model ends in a spiral or canted state, 0.03 meV per spin below this order. That gain is 18.8% of the cooled state's energy. In that state the Mn–Mn pairs at 6.29 Å that are parallel in this order have a mean cosine of +0.08, and the Mn–Mn pairs at 6.92 Å that are opposed in this order have a mean cosine of −0.62.", "In a classical Monte Carlo (UppASD) the cooled state orders at 0.44 K, against 1.2 K in mean field. Since that state isn't the collinear order that was calculated, neither of its temperatures is given as a value.", "The remaining notes are on the crystal's structure and ground state.", "The magnetic order is undecided, since the lowest states are too close to rank with confidence.", "The gap depends on the order: in r²SCAN+U and on the same k-points, another state, with a net moment of 5.0 μB per formula unit, has a gap that is 0.14 eV narrower."]}, "run_times": {"this_property": ["r²SCAN+U single point, 2 runs (18 atoms, 32 k-points, spin-polarised): 32 to 37 s each on 4 vCPUs (Intel Xeon).", "r²SCAN+U single point, 8 runs (36 atoms, spin-polarised): from 7 s (16 k-points) to 45 s (12 k-points) on 16 vCPUs, summing to 2.7 min.", "UppASD, classical Heisenberg Monte Carlo temperature scan with the model's ground state (2 spins and 18 couplings per cell, supercells of some thousands of spins): 36 s on 16 vCPUs (Intel Xeon).", "Together these used 58 vCPU-minutes."]}}